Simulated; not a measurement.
{"step": "cyclo[CCHCHCHCH]* → CHCHCHCHC*", "face": "HfSi(210)", "about": "Part of a network of reactions for the thermal atomic layer deposition of HfSi on itself. The slab was cut from the crystal at rev-vdW-DF2's lattice (a = 6.878, b = 3.778, c = 5.234 Å), and is 6.0 Å thick, with its lowest 42% of atoms held and Si outermost. In rev-vdW-DF2 it had the lowest surface energy of 39 endings of 9 low-index faces that aren't polar, each in its smallest cell, at chemical potentials midway between those of the film's equilibria with its two neighbouring solids. In rev-vdW-DF2's tests of this slab with Cl, CO and an adatom, a finer k-mesh than the energies' moved an energy of adsorption by up to 0.004 eV (0.2%), a wider cell (where the site was the same) by 0.009 eV (0.5%), and more held layers by 0.07 eV (4.1%), where the percentages are of those energies' mean size.", "method": "Plane-wave PAW DFT in our DFT code. rev-vdW-DF2 made the structures and vibrations, from starts that learned potentials proposed, and r²SCAN+rVV10, optB88-vdW and RPBE are single points on those structures. optB88-vdW is close kin to rev-vdW-DF2, so their agreement shows little, and RPBE has no dispersion, so it binds large fragments too weakly. A star marks what is adsorbed. Each fragment is alone in its cell on a clean face, where a film that grows is crowded and rough. Energies are electronic, with no zero-point energy unless they say so. The slab is Hf24Si24, with its lowest 20 atoms held, in a cell of 1.07 nm² by 22.5 Å, with a dipole correction. Its k-mesh is 2×2 shifted for structures and 3×3 for energies, which are extrapolated from a Gaussian smearing of 0.2 eV. Each energy had a search for lower electronic states. rev-vdW-DF2's also tested for a magnet, and the other methods have spin only where it found one. Wavenumbers are with the slab held still, so by the reduced mass the stretch of a bond to one of its atoms is too low, by up to about half where that atom is much the lighter. Reactants and products are each at their lowest found, and apart, from runs that aren't among those timed here. Atoms count as bonded within 1.22 times the sum of their covalent radii plus 0.1 Å, and hollows of different stacking aren't told apart.", "search": "The learned potential PET-MAD began 18 scans and 40 guesses with the bonds half made, and refined the lowest, which it also tried at 24 other places. Another learned potential climbed from 32 copies of the lowest tops. DFT tried 4 of the lowest paths, and a lower one may exist. Moves between sites and conformers are taken to be faster than the step. One calculator jumped between all these structures, which is the likely cause of any warning on its trajectory's energy.", "known_errors": ["Against 15 barriers of small molecules on Ru, Rh, Ir and NiAl, derived from measurements (three are those of functionals that match molecular beams, one of them RPBE), the mean absolute error was 0.41 eV (46% of the mean size) in rev-vdW-DF2, 0.50 (55%) in r²SCAN+rVV10, 0.35 (39%) in optB88-vdW and 0.16 (18%) in RPBE. On average rev-vdW-DF2 put the 7 from the gas 0.56 eV (77%) too low, the 5 splittings on the surface 0.29 eV (31%) too low and the 3 recombinations 0.28 eV (22%) too high. In rev-vdW-DF2, 29 differences between them of over 0.2 eV (0.87 on average) were 58% off, and 86% had the right sign. So rev-vdW-DF2 missed our pass mark (0.2 eV and 25%, with differences under 50% off and 85% right in sign). RPBE met it. Trends between faces are barely tested. No measured case had a halogen, a precursor or a large ligand, or was on Mo or a silicide.", "A random 162 steps were searched again on PET-MAD alone, about three times as hard and from another seed. In rev-vdW-DF2 its top was over 0.1 eV lower (about 14% of a typical barrier) in 24, and that much higher in 11. Only 10 of the lower ones were converged saddles that lead to the products, and those were at most 0.5 eV lower.", "As a test of the program alone, VASP made r²SCAN+rVV10 single points on the same structures for 1099 steps of smaller fragments without spin. Its barriers differed from our DFT code's by a mean 0.004 eV (0.6% of their mean size), and by at most 0.03."], "outcome": "The top is a saddle that was converged on DFT's forces, with a negative curvature along its mode. DFT relaxations from its two sides gave the structures before and after it. Those could stop at 0.05 eV/Å, so either may be a shelf and no true minimum.", "top_above_the_reactants_eV": {"rev-vdW-DF2": 1.84, "r²SCAN+rVV10": 1.92, "optB88-vdW": 1.85, "RPBE": 1.93, "range": "0.09 eV, 5% of their mean size (0.08 eV without RPBE)"}, "reaction_energy_eV": {"rev-vdW-DF2": 0.33, "r²SCAN+rVV10": 0.29, "optB88-vdW": 0.33, "RPBE": 0.52, "range": "0.23 eV, 63% of their mean size (0.04 eV without RPBE)", "signs": "agree"}, "rates": {"about": "By transition-state theory, at kT/h over the highest in free energy of the top and the two sides, with no tunnelling, diffusion or count of equivalent paths. Where two fragments meet, a constant is per site, and is to be multiplied by both coverages. The adsorbate's atoms vibrate harmonically on a rigid slab, with imaginary modes and those under 50 cm⁻¹ raised to that, which understates the entropy of what is loosely bound.", "°C": [200, 300, 400], "forward": {"rev-vdW-DF2_zero_point_change_to_the_top_eV": -0.13, "rev-vdW-DF2_prefactor_over_the_top_at_300_°C_per_s": "1.4e+13", "log10_rate_constant_per_s": {"rev-vdW-DF2": [-5.3, -2.0, 0.4], "r²SCAN+rVV10": [-6.0, -2.6, -0.2], "optB88-vdW": [-5.3, -2.0, 0.3], "RPBE": [-6.1, -2.7, -0.3], "range": [0.8, 0.7, 0.7], "range_without_RPBE": [0.7, 0.6, 0.6]}}, "backward": {"rev-vdW-DF2_zero_point_change_to_the_top_eV": -0.02, "rev-vdW-DF2_prefactor_over_the_top_at_300_°C_per_s": "1.3e+13", "log10_rate_constant_per_s": {"rev-vdW-DF2": [-2.8, 0.0, 2.0], "r²SCAN+rVV10": [-4.0, -1.0, 1.1], "optB88-vdW": [-2.8, 0.0, 2.0], "RPBE": [-1.7, 0.9, 2.7], "range": [2.3, 1.9, 1.6], "range_without_RPBE": [1.2, 1.0, 0.9]}}}, "in_rev-vdW-DF2": {"apart": {"cyclo[CCHCHCHCH]*": "C to 1 Hf and 1 Si; C to 1 Hf (×3); C to 2 Hf", "CHCHCHCHC*": "C to 2 Hf and 1 Si (×2); C to 1 Hf (×2); H to 1 Hf"}, "along_the_path": {"before": {"eV_against_the_top_on_the_structures_mesh": -0.51, "parting_C1–C8_Å": 1.52, "bonded": "C to 2 Hf and 1 Si; C to 1 Hf (×2); C to 1 Si"}, "top": {"eV_against_the_top_on_the_structures_mesh": 0.0, "parting_C1–C8_Å": 2.06, "bonded": "C to 2 Hf and 1 Si; C to 1 Hf (×2); C to 1 Hf and 1 Si"}, "after": {"eV_against_the_top_on_the_structures_mesh": -1.24, "parting_C1–C8_Å": 2.97, "bonded": "C to 2 Hf and 1 Si; C to 1 Hf (×3); C to 1 Hf and 1 Si"}}, "at_the_top": {"bonds_to_the_slab_Å": {"C1–Si(s)": [2.01], "C1–Hf(s)": [2.29, 2.56], "C2–Hf(s)": [2.42], "C6–Hf(s)": [2.45], "C8–Si(s)": [1.87], "C8–Hf(s)": [2.62]}, "own_bonds_Å": {"C1–C2": 1.43, "C2–H3": 1.09, "C2–C4": 1.42, "C4–H5": 1.09, "C4–C6": 1.43, "C6–H7": 1.09, "C6–C8": 1.44, "C8–H9": 1.1}, "bader_charge_e": -1.96, "bader_charges_e": {"C1": -0.93, "C2": -0.18, "H3": 0.04, "C4": -0.08, "H5": 0.05, "C6": -0.23, "H7": 0.05, "C8": -0.74, "H9": 0.06}, "work_function_eV": {"clean": 4.4, "with_it": 4.17}, "d_band_centre_of_the_bonded_atoms_when_clean_eV": 1.4, "largest_move_of_a_slab_atom_Å": 0.22, "wavenumbers_cm-1": "432i 123 174 208 234 371 406 532 543 577 695 701 770 802 875 997 1025 1061 1115 1175 1300 1350 1377 2997 3048 3054 3093", "structure_Å": "C1 0.00 0.00 1.14; C2 -0.32 1.30 1.63; H3 -1.35 1.57 1.91; C4 0.74 2.20 1.92; H5 0.55 3.22 2.26; C6 2.03 1.60 1.98; H7 2.74 1.95 2.74; C8 2.00 0.23 1.55; H9 2.53 -0.53 2.14; Hf(s) -0.25 1.69 -0.76; Hf(s) -0.88 -1.53 -0.31; Si(s) 1.50 -0.43 -0.13; Hf(s) 3.01 1.85 -0.25"}}, "run_times": ["a search for a fragment's poses with the learned potential PET-MAD (57 atoms): 409 s on 16 vCPUs (AMD EPYC).", "a search for a step's saddles with the learned potential PET-MAD (57 atoms): 641 s on 16 vCPUs (AMD EPYC).", "rev-vdW-DF2 search for a saddle and its ends in our DFT code, with the learned potential PET-MAD choosing the steps, 2 runs (57 atoms): 267 to 659 s each on 16 vCPUs (AMD EPYC).", "rev-vdW-DF2 relaxation of a slab in our DFT code (48 atoms): 69 s on 16 vCPUs (Intel Xeon).", "rev-vdW-DF2 single point on a slab in our DFT code, with a search for lower electronic states, 3 runs (48 to 57 atoms): 25 to 248 s each on 16 vCPUs (AMD EPYC, Intel Xeon).", "r²SCAN+rVV10 single point on a slab in our DFT code, with a search for lower electronic states, 2 runs (48 to 57 atoms): 90 to 211 s each on 16 vCPUs (AMD EPYC, Intel Xeon).", "optB88-vdW single point on a slab in our DFT code, with a search for lower electronic states, 2 runs (48 to 57 atoms): 42 to 50 s each on 16 vCPUs (AMD EPYC).", "RPBE single point on a slab in our DFT code, with a search for lower electronic states, 2 runs (48 to 57 atoms): 24 to 43 s each on 16 vCPUs (AMD EPYC, Intel Xeon).", "searches for saddles and their ends with a learned potential, and not DFT (57 atoms): 17 s on one shared H100.", "rev-vdW-DF2 force constants of an adsorbate by finite differences in our DFT code, 2 runs (57 atoms): 339 to 721 s each on 16 vCPUs (AMD EPYC, Intel Xeon)."]}